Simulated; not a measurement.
{"material": "Dy on ZnSe(001)", "family": "semiconductors under one contact", "design": {"semiconductor": "ZnSe", "face": "(001)", "contact": "Dy"}, "name": "Dy on ZnSe(001)", "semiconductor": "ZnSe", "semiconductor_face": "(001)", "contact": "Dy", "contact_structure": "hcp", "contact_space_group": "P6_3/mmc", "spin": "none, so any magnetic order is left out", "terminating_element": null, "segregated_element": null, "method": "Periodic cells of alternating semiconductor and contact, each with two interfaces and its own orientation of the contact, which takes the strain. The learned potential PET-MAD chose each cell's endings and arrangement. Our DFT code then relaxed all but the semiconductor's middle in r²SCAN (PAW, 480 eV). A barrier joins r²SCAN's Fermi level to the bulk's HSE06 band edges through the electrostatic potential in that middle, with spin–orbit coupling in the valence edge. It and the interface energy are means of the cell's two interfaces. The interface energy is against the bulk semiconductor and the strained contact, whose strain energy is the learned potential's, at the chemical potentials given, which are in the middle of any range that is left free, and against the pure element for any added atoms. That with no reservoir has each cell at the potentials that favour it least, of those that the two crystals allow. A relaxation has settled once its forces are under 0.12 eV/Å and the next step promises under 0.03 eV, or once they are under 0.35 eV/Å and two steps have gained under 0.03 eV.", "check_against_measurements": {"summary": "The calculated electron barriers were compared with 84 published values, for cleanly laid metals and a few silicides on 16 semiconductors, and their difference between two semiconductors under one contact was 0.42 eV off (root mean square), or 0.38 eV without two partly finished cases. Diamond, SiC, GaN and ZnO were then set aside, as their barriers had been 0.6 to 1.2 eV off in separate checks of changing the contact, and on the other eleven it was 0.30 eV off, against 0.58 eV for predicting none, with barriers that were 0.16 eV too low on average, and nearly 0.4 eV on ZnS, ZnTe and CdTe. The difference between two contacts on one III–V crystal was worse than predicting none, and so was that between two nitrides or other such compounds on Si or Ge. On Ge, counting a later comparison, six of the seven contacts that were calculated under 0.35 eV measure 0.49 to 0.60. The ordered alloys, InAs, GaSb, AlSb, AlP, BP, BAs, BeTe, CdSe, the polar faces of CdS, compound contacts on any of these but Si and Ge, hole barriers, interface energies and the effect of changing the face are unchecked.", "properties": {"electron barrier": {"bar": "missed, with an error in a change of 0.42 eV, against a bar of 0.40 and 1.50 for predicting no change, once two partly finished cases are counted", "least_change_taken_as_resolved": "0.45 eV"}}, "failed": {"a barrier's change between two contacts on one III–V crystal": "an error in a change of 0.22 eV, against a bar of 0.40 and 0.17 for predicting no change", "a barrier's change between two nitrides or other such compounds on Si or Ge": "an error in a change of 0.36 eV, against a bar of 0.40 and 0.26 for predicting no change"}}, "known_limit": "Where our DFT code holds a lanthanide's 4f shell in the core, it uses pslibrary's PAW files with an added f projector. That projector was set by agreement with VASP, so a repeat in VASP isn't wholly independent.", "notes": ["the 4f electrons of Dy are held in the core, as for a trivalent atom", "every interface is clean and at 0 K; the search lets the outer 3 to 4 Å of each crystal mix, which for a reactive metal can take up most or all of the contact, as that may be only 11 Å thick", "the search is short and can miss the lowest arrangement, and the barriers have no image lowering or band bending", "the k-mesh is shifted to leave out the zone's centre, so states at a band's very edge aren't sampled; a negative barrier means that the Fermi level lies in the band, and its size is rough", "VASP supplied the band edges' small steps from the k-mesh to the true extrema, and the spin–orbit shift", "the learned potential was given Y in place of Dy"], "caution": "Some of these results are doubtful; see the notes after them.", "electron_barrier_eV": 0.33, "hole_barrier_eV": 1.96, "hse06_band_gap_eV": 2.29, "interface_energy_J_per_m2": -3.36, "interface_energy_with_no_reservoir_J_per_m2": -2.58, "values_are": "means over the cells", "cells_without_a_result": 0, "barrier_standard_error_eV": 0.31, "barrier_standard_error_is": "from the difference between a cell's two interfaces", "chemical_potentials_against_the_elements_eV": {"Zn": -0.85, "Se": -0.85, "Dy": 0.0}, "cells": [{"contact_face": "(10-10)", "contact_strains_percent": [4.0, 1.3], "area_angstrom2": 64.2, "formula": "Dy29Se40Zn32", "electron_barrier_eV": 0.31, "hole_barrier_eV": 1.98, "interface_energy_J_per_m2": -3.28, "rough_electron_barriers_at_the_semiconductors_upper_and_lower_faces_from_the_field_in_its_middle_eV": [0.77, -0.15], "k_mesh": [6, 2, 1], "largest_force_eV_per_angstrom": 0.074, "relaxation_settled": true, "thickest_mixed_layer_angstrom": 7.6, "contact_atoms": 29, "contact_atoms_over_3.6_angstrom_from_the_semiconductors": 3, "structure_from_the_learned_potential": {"lattice_angstrom": [[4.007, 4.007, 0.0], [-8.015, 8.015, 0.0], [1.014, -3.478, 39.677]], "species": ["Se", "Dy", "Dy", "Dy", "Se", "Se", "Se", "Dy", "Dy", "Dy", "Zn", "Se", "Zn", "Se", "Zn", "Zn", "Dy", "Dy", "Se", "Se", "Se", "Se", "Zn", "Zn", "Zn", "Zn", "Se", "Se", "Se", "Se", "Zn", "Zn", "Zn", "Zn", "Se", "Se", "Se", "Se", "Zn", "Zn", "Zn", "Zn", "Se", "Se", "Se", "Se", "Zn", "Zn", "Zn", "Zn", "Se", "Se", "Se", "Se", "Zn", "Zn", "Zn", "Zn", "Se", "Se", "Se", "Se", "Zn", "Zn", "Zn", "Zn", "Se", "Se", "Se", "Se", "Zn", "Zn", "Dy", "Dy", "Se", "Se", "Se", "Zn", "Se", "Dy", "Dy", "Dy", "Dy", "Se", "Se", "Dy", "Dy", "Dy", "Dy", "Dy", "Dy", "Zn", "Dy", "Dy", "Dy", "Dy", "Dy", "Dy", "Dy", "Dy", "Dy"], "cartesian_positions_angstrom": [[1.187, 1.297, -16.974], [-3.053, 5.774, -15.624], [-0.446, 2.922, -15.269], [-5.527, 8.127, -14.753], [-0.924, 7.711, -14.851], [-3.811, 10.393, -14.788], [1.65, 4.856, -14.716], [-0.414, 5.864, -12.869], [-2.212, 9.179, -12.772], [2.309, 2.876, -12.697], [-3.426, 6.322, -12.748], [-0.494, 3.139, -12.252], [-4.7, 8.185, -11.694], [-7.317, 7.844, -11.628], [-3.652, 4.45, -11.1], [-2.282, 7.078, -10.668], [0.006, 1.942, -9.722], [-3.792, 10.04, -9.433], [2.093, 3.947, -8.778], [-1.929, 3.937, -8.807], [-6.026, 8.129, -8.453], [-2.035, 8.073, -8.421], [-3.834, 3.959, -7.236], [-0.081, 4.156, -7.202], [-3.998, 7.87, -6.964], [-0.001, 0.051, -6.898], [-0.013, 2.12, -5.716], [0.021, 6.039, -5.721], [-4.001, 5.887, -5.671], [-4.014, 9.995, -5.681], [-6.011, 6.011, -4.25], [2.004, 2.004, -4.25], [-2.004, 2.004, -4.25], [-2.004, 6.011, -4.25], [-6.011, 8.014, -2.834], [2.004, 4.007, -2.834], [-2.004, 4.007, -2.834], [-2.004, 8.014, -2.834], [0.0, 8.014, -1.417], [-4.007, 8.014, -1.417], [4.007, 4.007, -1.417], [0.0, 4.007, -1.417], [-4.007, 6.011, 0.0], [-4.007, 10.018, 0.0], [0.0, 2.004, 0.0], [0.0, 6.011, 0.0], [-2.004, 2.004, 1.417], [-2.004, 6.011, 1.417], [-2.004, 10.018, 1.417], [2.004, 2.004, 1.417], [-2.004, 4.007, 2.834], [-2.004, 8.014, 2.834], [-6.011, 8.014, 2.834], [2.004, 4.007, 2.834], [4.007, 4.007, 4.25], [0.0, 4.007, 4.25], [0.0, 8.014, 4.25], [-4.007, 8.014, 4.25], [-0.046, 2.003, 5.693], [0.058, 6.02, 5.66], [-4.007, 6.0, 5.645], [-4.028, 10.022, 5.696], [-1.969, 5.967, 6.967], [-5.994, 6.04, 7.06], [1.944, 2.017, 7.099], [-2.01, 2.015, 7.181], [-2.011, 7.938, 8.415], [-5.972, 8.008, 8.508], [1.854, 3.995, 8.591], [-1.902, 4.124, 8.563], [-4.037, 11.35, 9.724], [-4.02, 4.119, 9.771], [-3.863, 8.29, 10.514], [-0.033, 3.747, 10.823], [1.268, 6.413, 11.34], [-5.168, 5.859, 11.294], [0.6, 1.145, 11.694], [-4.712, 10.794, 12.006], [-2.063, 6.937, 12.496], [-3.514, 4.461, 13.081], [2.299, 5.212, 13.814], [1.8, 1.586, 14.127], [-2.743, 9.501, 13.856], [-0.392, 3.941, 13.791], [-4.626, 7.213, 14.753], [-1.604, 6.378, 15.246], [-4.83, 5.25, 17.086], [-8.201, 8.072, 17.14], [-2.89, 2.471, 17.827], [0.303, 3.382, 16.554], [-4.226, 8.666, 17.09], [-1.872, 5.168, 17.7], [-2.752, 7.067, 19.54], [-5.965, 9.948, 19.504], [-0.42, 4.312, 20.012], [-6.52, 6.592, 20.042], [-1.146, 1.085, 20.772], [-3.848, 4.096, 21.132], [-4.094, 8.108, 22.61], [1.268, 2.712, 22.808], [-1.357, 5.604, 22.913]]}, "structure_relaxed_in_r2scan": {"lattice_angstrom": [[4.007, 4.007, 0.0], [-8.015, 8.015, 0.0], [0.993, -3.565, 39.566]], "species": ["Se", "Dy", "Dy", "Dy", "Se", "Se", "Se", "Dy", "Dy", "Dy", "Zn", "Se", "Zn", "Se", "Zn", "Zn", "Dy", "Dy", "Se", "Se", "Se", "Se", "Zn", "Zn", "Zn", "Zn", "Se", "Se", "Se", "Se", "Zn", "Zn", "Zn", "Zn", "Se", "Se", "Se", "Se", "Zn", "Zn", "Zn", "Zn", "Se", "Se", "Se", "Se", "Zn", "Zn", "Zn", "Zn", "Se", "Se", "Se", "Se", "Zn", "Zn", "Zn", "Zn", "Se", "Se", "Se", "Se", "Zn", "Zn", "Zn", "Zn", "Se", "Se", "Se", "Se", "Zn", "Zn", "Dy", "Dy", "Se", "Se", "Se", "Zn", "Se", "Dy", "Dy", "Dy", "Dy", "Se", "Se", "Dy", "Dy", "Dy", "Dy", "Dy", "Dy", "Zn", "Dy", "Dy", "Dy", "Dy", "Dy", "Dy", "Dy", "Dy", "Dy"], "cartesian_positions_angstrom": [[1.208, 1.309, -16.992], [-3.051, 5.834, -15.641], [-0.454, 3.022, -15.375], [-5.602, 8.197, -14.681], [-0.922, 7.786, -14.859], [-3.818, 10.418, -14.892], [1.592, 5.031, -14.778], [-0.541, 5.877, -12.897], [-2.334, 9.145, -12.847], [2.344, 3.117, -12.84], [-3.619, 6.506, -12.818], [-0.447, 3.141, -12.29], [-4.948, 8.561, -11.69], [-7.278, 7.623, -11.549], [-3.637, 4.558, -11.173], [-2.539, 7.17, -10.679], [0.203, 1.889, -9.819], [-3.854, 9.973, -9.344], [2.15, 3.949, -8.679], [-1.868, 3.837, -8.81], [-6.027, 8.062, -8.379], [-2.028, 8.001, -8.409], [-3.788, 3.887, -7.278], [-0.055, 4.126, -7.217], [-3.964, 7.824, -6.937], [-0.015, 0.055, -6.879], [-0.004, 2.116, -5.668], [0.02, 6.006, -5.702], [-3.994, 5.832, -5.66], [-4.011, 9.972, -5.657], [-6.011, 6.011, -4.25], [2.004, 2.004, -4.25], [-2.004, 2.004, -4.25], [-2.004, 6.011, -4.25], [-6.011, 8.014, -2.834], [2.004, 4.007, -2.834], [-2.004, 4.007, -2.834], [-2.004, 8.014, -2.834], [0.0, 8.014, -1.417], [-4.007, 8.014, -1.417], [4.007, 4.007, -1.417], [0.0, 4.007, -1.417], [-4.007, 6.011, 0.0], [-4.007, 10.018, 0.0], [0.0, 2.004, 0.0], [0.0, 6.011, 0.0], [-2.004, 2.004, 1.417], [-2.004, 6.011, 1.417], [-2.004, 10.018, 1.417], [2.004, 2.004, 1.417], [-2.004, 4.007, 2.834], [-2.004, 8.014, 2.834], [-6.011, 8.014, 2.834], [2.004, 4.007, 2.834], [4.007, 4.007, 4.25], [0.0, 4.007, 4.25], [0.0, 8.014, 4.25], [-4.007, 8.014, 4.25], [-0.039, 2.004, 5.679], [0.05, 6.021, 5.65], [-3.995, 5.995, 5.646], [-4.023, 10.018, 5.681], [-1.964, 5.953, 7.009], [-5.991, 6.017, 7.077], [1.952, 2.02, 7.118], [-2.011, 2.024, 7.188], [-2.01, 7.93, 8.447], [-5.965, 7.998, 8.493], [1.883, 4.01, 8.571], [-1.854, 4.098, 8.589], [-4.035, 11.291, 9.724], [-3.982, 4.072, 9.768], [-3.9, 8.293, 10.553], [0.087, 3.607, 10.889], [1.266, 6.37, 11.384], [-5.129, 5.818, 11.282], [0.641, 0.978, 11.742], [-4.916, 10.791, 11.953], [-2.082, 6.969, 12.541], [-3.468, 4.438, 13.091], [2.373, 5.144, 13.805], [1.855, 1.579, 14.144], [-2.74, 9.605, 13.794], [-0.434, 3.949, 13.779], [-4.63, 7.174, 14.789], [-1.684, 6.5, 15.269], [-4.863, 5.338, 17.169], [-8.175, 8.095, 17.054], [-2.893, 2.52, 17.713], [0.336, 3.408, 16.492], [-4.279, 8.77, 17.012], [-1.846, 5.216, 17.664], [-2.815, 7.107, 19.452], [-5.992, 9.968, 19.415], [-0.397, 4.293, 19.913], [-6.586, 6.658, 19.997], [-1.192, 1.102, 20.641], [-3.81, 4.09, 20.95], [-4.18, 8.123, 22.528], [1.185, 2.748, 22.637], [-1.319, 5.619, 22.732]]}}, {"contact_face": "(10-10)", "contact_strains_percent": [-1.3, -3.9], "area_angstrom2": 96.3, "formula": "Dy48Se58Zn48", "electron_barrier_eV": 0.34, "hole_barrier_eV": 1.95, "interface_energy_J_per_m2": -3.44, "rough_electron_barriers_at_the_semiconductors_upper_and_lower_faces_from_the_field_in_its_middle_eV": [0.76, -0.07], "k_mesh": [4, 4, 1], "largest_force_eV_per_angstrom": 0.083, "relaxation_settled": true, "thickest_mixed_layer_angstrom": 7.3, "contact_atoms": 48, "contact_atoms_over_3.6_angstrom_from_the_semiconductors": 9, "structure_from_the_learned_potential": {"lattice_angstrom": [[4.007, 8.015, 0.0], [-8.015, 8.015, 0.0], [4.196, -1.022, 39.8]], "species": ["Dy", "Se", "Zn", "Dy", "Dy", "Dy", "Dy", "Se", "Zn", "Se", "Dy", "Se", "Dy", "Dy", "Zn", "Zn", "Se", "Dy", "Dy", "Dy", "Dy", "Dy", "Se", "Se", "Se", "Zn", "Dy", "Se", "Se", "Se", "Se", "Se", "Se", "Zn", "Zn", "Zn", "Zn", "Zn", "Zn", "Zn", "Se", "Se", "Se", "Se", "Se", "Se", "Zn", "Zn", "Zn", "Zn", "Zn", "Zn", "Se", "Se", "Se", "Se", "Se", "Se", "Zn", "Zn", "Zn", "Zn", "Zn", "Zn", "Se", "Se", "Se", "Se", "Se", "Se", "Zn", "Zn", "Zn", "Zn", "Zn", "Zn", "Se", "Se", "Se", "Se", "Se", "Se", "Zn", "Zn", "Zn", "Zn", "Zn", "Zn", "Se", "Se", "Se", "Se", "Se", "Se", "Zn", "Zn", "Zn", "Zn", "Zn", "Zn", "Se", "Se", "Se", "Se", "Se", "Se", "Dy", "Zn", "Dy", "Dy", "Dy", "Se", "Se", "Se", "Zn", "Dy", "Se", "Zn", "Dy", "Se", "Dy", "Zn", "Se", "Zn", "Dy", "Dy", "Zn", "Se", "Se", "Dy", "Dy", "Dy", "Dy", "Dy", "Dy", "Dy", "Dy", "Dy", "Dy", "Dy", "Dy", "Dy", "Dy", "Dy", "Dy", "Dy", "Dy", "Dy", "Dy", "Dy", "Dy", "Dy", "Dy", "Dy"], "cartesian_positions_angstrom": [[-6.545, 10.688, -16.54], [-1.103, 1.123, -16.468], [-0.987, 7.326, -16.727], [-3.547, 12.352, -16.12], [0.735, 9.124, -14.489], [-4.221, 6.218, -15.082], [-8.082, 10.298, -13.765], [-5.934, 8.5, -14.714], [-2.72, 3.98, -14.25], [-5.903, 12.398, -14.378], [-0.402, 5.859, -14.113], [-2.077, 8.514, -14.58], [-4.419, 14.885, -14.189], [-1.872, 11.965, -12.686], [0.206, 1.94, -11.142], [-3.819, 5.853, -12.209], [-3.79, 10.126, -11.489], [-1.955, 7.935, -11.73], [2.044, 8.032, -11.397], [-1.94, 3.909, -11.338], [-5.837, 12.1, -11.5], [-5.77, 8.006, -11.763], [0.077, 5.984, -11.163], [-3.786, 14.028, -11.52], [-0.059, 10.01, -11.531], [-1.998, 10.152, -9.694], [-4.045, 5.971, -9.249], [-2.014, 7.976, -8.617], [-5.919, 8.046, -8.734], [-2.119, 4.005, -8.5], [-6.017, 11.777, -8.535], [2.03, 8.235, -8.488], [-2.006, 12.128, -8.442], [1.79, 6.004, -9.062], [-7.87, 8.02, -7.178], [-0.011, 7.971, -7.095], [-0.083, 3.968, -7.111], [-4.046, 12.07, -7.052], [-4.064, 8.192, -7.106], [-0.025, 11.894, -6.946], [0.011, 1.979, -5.707], [0.002, 5.978, -5.709], [-0.013, 9.923, -5.63], [-4.01, 6.057, -5.748], [-4.001, 10.078, -5.654], [-4.008, 14.076, -5.705], [-6.011, 6.011, -4.25], [-6.011, 10.018, -4.25], [2.004, 6.011, -4.25], [-2.004, 2.004, -4.25], [-2.004, 6.011, -4.25], [-2.004, 10.018, -4.25], [-6.011, 8.014, -2.834], [-6.011, 12.022, -2.834], [2.004, 8.014, -2.834], [-2.004, 4.007, -2.834], [-2.004, 8.014, -2.834], [-2.004, 12.022, -2.834], [-4.007, 4.007, -1.417], [-4.007, 8.014, -1.417], [-4.007, 12.022, -1.417], [-8.014, 8.014, -1.417], [0.0, 4.007, -1.417], [0.0, 8.014, -1.417], [-4.007, 6.011, 0.0], [-4.007, 10.018, 0.0], [-4.007, 14.025, 0.0], [0.0, 2.004, 0.0], [0.0, 6.011, 0.0], [0.0, 10.018, 0.0], [-2.004, 2.004, 1.417], [-2.004, 6.011, 1.417], [-2.004, 10.018, 1.417], [-6.011, 6.011, 1.417], [-6.011, 10.018, 1.417], [2.004, 6.011, 1.417], [-2.004, 4.007, 2.834], [-2.004, 8.014, 2.834], [-2.004, 12.022, 2.834], [-6.011, 8.014, 2.834], [-6.011, 12.022, 2.834], [2.004, 8.014, 2.834], [-8.014, 8.014, 4.25], [0.0, 4.007, 4.25], [0.0, 8.014, 4.25], [-4.007, 4.007, 4.25], [-4.007, 8.014, 4.25], [-4.007, 12.022, 4.25], [-0.04, 2.005, 5.716], [0.108, 6.012, 5.68], [-0.01, 10.013, 5.707], [-4.035, 5.989, 5.635], [-3.947, 10.043, 5.643], [-4.13, 14.029, 5.676], [-2.125, 13.879, 6.95], [-1.933, 5.943, 6.918], [-5.962, 10.056, 6.973], [-2.002, 10.063, 7.136], [1.95, 10.004, 7.182], [2.004, 6.107, 7.302], [-5.82, 7.94, 8.246], [-2.168, 7.896, 8.363], [-2.17, 4.082, 8.514], [-5.898, 11.948, 8.561], [-1.955, 12.108, 8.641], [1.999, 8.134, 8.81], [-4.175, 6.115, 9.693], [-6.645, 8.816, 10.291], [-0.07, 3.829, 10.34], [-0.386, 7.818, 10.42], [-3.907, 12.401, 10.699], [-3.483, 9.639, 11.2], [1.617, 5.884, 11.362], [-1.958, 5.729, 11.512], [-6.353, 6.95, 12.041], [2.984, 8.354, 11.88], [0.462, 9.785, 12.126], [-1.447, 12.808, 12.603], [-5.641, 9.66, 13.024], [-0.208, 2.877, 13.056], [-2.037, 10.0, 13.584], [-1.564, 6.891, 13.785], [-4.198, 12.132, 13.767], [-4.325, 6.696, 13.819], [-2.778, 3.987, 13.754], [1.072, 5.212, 14.085], [-6.818, 7.403, 14.634], [2.533, 7.588, 14.536], [-3.99, 8.894, 15.31], [0.298, 8.381, 15.921], [-1.792, 12.79, 15.827], [-0.306, 1.922, 15.821], [-2.635, 6.524, 16.332], [-5.093, 11.296, 16.403], [-2.289, 9.825, 17.486], [-4.772, 14.6, 17.141], [-3.056, 3.314, 17.389], [-5.718, 7.98, 17.39], [0.156, 4.997, 17.473], [-3.495, 12.249, 19.459], [2.104, 8.874, 19.365], [-4.336, 5.66, 19.34], [-6.762, 10.502, 19.368], [-1.098, 7.381, 19.448], [-0.613, 10.582, 20.616], [-7.135, 7.54, 20.865], [-1.408, 4.078, 20.515], [-3.972, 8.919, 20.38], [1.71, 5.686, 20.546], [-2.119, 13.064, 22.736], [-0.613, 1.859, 22.986], [-2.762, 6.32, 22.45], [-5.463, 11.125, 22.756], [0.558, 7.968, 22.678]]}, "structure_relaxed_in_r2scan": {"lattice_angstrom": [[4.007, 8.015, 0.0], [-8.015, 8.015, 0.0], [4.226, -0.923, 39.576]], "species": ["Dy", "Se", "Zn", "Dy", "Dy", "Dy", "Dy", "Se", "Zn", "Se", "Dy", "Se", "Dy", "Dy", "Zn", "Zn", "Se", "Dy", "Dy", "Dy", "Dy", "Dy", "Se", "Se", "Se", "Zn", "Dy", "Se", "Se", "Se", "Se", "Se", "Se", "Zn", "Zn", "Zn", "Zn", "Zn", "Zn", "Zn", "Se", "Se", "Se", "Se", "Se", "Se", "Zn", "Zn", "Zn", "Zn", "Zn", "Zn", "Se", "Se", "Se", "Se", "Se", "Se", "Zn", "Zn", "Zn", "Zn", "Zn", "Zn", "Se", "Se", "Se", "Se", "Se", "Se", "Zn", "Zn", "Zn", "Zn", "Zn", "Zn", "Se", "Se", "Se", "Se", "Se", "Se", "Zn", "Zn", "Zn", "Zn", "Zn", "Zn", "Se", "Se", "Se", "Se", "Se", "Se", "Zn", "Zn", "Zn", "Zn", "Zn", "Zn", "Se", "Se", "Se", "Se", "Se", "Se", "Dy", "Zn", "Dy", "Dy", "Dy", "Se", "Se", "Se", "Zn", "Dy", "Se", "Zn", "Dy", "Se", "Dy", "Zn", "Se", "Zn", "Dy", "Dy", "Zn", "Se", "Se", "Dy", "Dy", "Dy", "Dy", "Dy", "Dy", "Dy", "Dy", "Dy", "Dy", "Dy", "Dy", "Dy", "Dy", "Dy", "Dy", "Dy", "Dy", "Dy", "Dy", "Dy", "Dy", "Dy", "Dy", "Dy"], "cartesian_positions_angstrom": [[-6.51, 10.624, -16.512], [-1.119, 0.986, -16.402], [-1.006, 7.179, -16.597], [-3.466, 12.207, -16.04], [0.617, 9.029, -14.531], [-4.277, 6.084, -15.137], [-8.118, 10.277, -13.79], [-5.87, 8.459, -14.708], [-2.756, 3.923, -14.174], [-5.789, 12.308, -14.338], [-0.233, 5.75, -13.979], [-2.201, 9.894, -14.598], [-4.327, 14.831, -14.167], [-1.9, 11.949, -12.583], [0.196, 1.892, -11.147], [-3.772, 5.867, -12.267], [-3.84, 10.089, -11.37], [-1.93, 8.006, -11.986], [1.985, 7.999, -11.478], [-1.947, 3.906, -11.34], [-5.861, 12.093, -11.472], [-5.772, 7.97, -11.814], [0.001, 5.994, -11.056], [-3.809, 14.004, -11.475], [-0.062, 10.019, -11.412], [-2.016, 10.104, -9.665], [-4.001, 5.979, -9.278], [-2.012, 7.96, -8.561], [-5.915, 8.024, -8.712], [-2.097, 4.014, -8.467], [-6.025, 11.79, -8.5], [2.039, 8.238, -8.515], [-1.985, 12.127, -8.448], [1.774, 6.009, -9.137], [-7.878, 8.01, -7.207], [0.013, 7.96, -7.116], [-0.067, 3.976, -7.094], [-4.04, 12.091, -7.074], [-4.06, 8.202, -7.105], [-0.014, 11.886, -6.951], [0.01, 1.968, -5.692], [0.003, 5.986, -5.68], [-0.01, 9.916, -5.625], [-4.011, 6.052, -5.725], [-4.003, 10.091, -5.648], [-4.005, 14.082, -5.689], [-6.011, 6.011, -4.25], [-6.011, 10.018, -4.25], [2.004, 6.011, -4.25], [-2.004, 2.004, -4.25], [-2.004, 6.011, -4.25], [-2.004, 10.018, -4.25], [-6.011, 8.014, -2.834], [-6.011, 12.022, -2.834], [2.004, 8.014, -2.834], [-2.004, 4.007, -2.834], [-2.004, 8.014, -2.834], [-2.004, 12.022, -2.834], [-4.007, 4.007, -1.417], [-4.007, 8.014, -1.417], [-4.007, 12.022, -1.417], [-8.014, 8.014, -1.417], [0.0, 4.007, -1.417], [0.0, 8.014, -1.417], [-4.007, 6.011, 0.0], [-4.007, 10.018, 0.0], [-4.007, 14.025, 0.0], [0.0, 2.004, 0.0], [0.0, 6.011, 0.0], [0.0, 10.018, 0.0], [-2.004, 2.004, 1.417], [-2.004, 6.011, 1.417], [-2.004, 10.018, 1.417], [-6.011, 6.011, 1.417], [-6.011, 10.018, 1.417], [2.004, 6.011, 1.417], [-2.004, 4.007, 2.834], [-2.004, 8.014, 2.834], [-2.004, 12.022, 2.834], [-6.011, 8.014, 2.834], [-6.011, 12.022, 2.834], [2.004, 8.014, 2.834], [-8.014, 8.014, 4.25], [0.0, 4.007, 4.25], [0.0, 8.014, 4.25], [-4.007, 4.007, 4.25], [-4.007, 8.014, 4.25], [-4.007, 12.022, 4.25], [-0.036, 2.009, 5.695], [0.11, 6.015, 5.663], [-0.007, 10.018, 5.699], [-4.023, 5.989, 5.627], [-3.923, 10.053, 5.634], [-4.114, 14.034, 5.672], [-2.11, 13.931, 6.981], [-1.921, 5.936, 6.949], [-5.95, 10.108, 6.966], [-1.986, 10.108, 7.181], [1.955, 10.021, 7.203], [2.002, 6.13, 7.323], [-5.814, 8.013, 8.22], [-2.158, 7.919, 8.351], [-2.124, 4.073, 8.513], [-5.875, 11.99, 8.543], [-1.94, 12.166, 8.679], [1.959, 8.139, 8.805], [-4.243, 6.263, 9.791], [-6.64, 8.8, 10.302], [-0.018, 3.781, 10.344], [-0.436, 7.841, 10.462], [-3.934, 12.362, 10.762], [-3.355, 9.612, 11.229], [1.588, 5.888, 11.368], [-1.955, 5.697, 11.48], [-6.34, 6.902, 11.969], [2.985, 8.316, 11.89], [0.464, 9.781, 12.167], [-1.598, 12.805, 12.79], [-5.612, 9.535, 12.953], [-0.197, 2.823, 13.083], [-2.031, 10.001, 13.656], [-1.545, 6.875, 13.75], [-4.309, 11.99, 13.765], [-4.279, 6.697, 13.686], [-2.801, 3.994, 13.736], [1.079, 5.163, 14.08], [-6.904, 7.268, 14.537], [2.513, 7.567, 14.516], [-4.034, 8.836, 15.278], [0.276, 8.271, 15.994], [-1.789, 12.772, 15.932], [-0.341, 1.875, 15.858], [-2.658, 6.502, 16.286], [-5.089, 11.269, 16.419], [-2.353, 9.801, 17.482], [-4.809, 14.553, 17.123], [-3.074, 3.237, 17.38], [-5.774, 7.951, 17.333], [0.128, 4.987, 17.425], [-3.554, 12.246, 19.497], [2.113, 8.797, 19.337], [-4.351, 5.626, 19.239], [-6.785, 10.479, 19.295], [-1.144, 7.4, 19.424], [-0.596, 10.566, 20.478], [-7.204, 7.448, 20.681], [-1.481, 4.065, 20.313], [-4.07, 8.855, 20.296], [1.573, 5.598, 20.543], [-2.008, 13.131, 22.629], [-0.428, 2.001, 22.644], [-2.708, 6.289, 22.28], [-5.323, 11.159, 22.689], [0.651, 7.999, 22.616]]}}], "notes_on_the_results": {"notes": ["in cells 1 and 2 the two interfaces together are rich in the semiconductor's anions, as the search could choose among a face's endings and add atoms; a real contact with fewer to draw on could have another barrier", "at electron barriers under 0.22 eV the Fermi level is inside r²SCAN's own conduction band, whose electrons may hold the barrier up", "in all of its cells the two crystals have mixed, so the interface isn't abrupt: the barrier there is that of the mixed layer found, and not of the contact's own crystal and face, and the interface energy includes the heat of that reaction, as far as this thin cell and short search let it go", "the search could add or remove atoms at the chemical potentials given, as if from a reservoir, and the interface energy includes what that gained; had the two crystals been their only source, with pure elements left over, the same cells would give −2.58 J/m², or less if those elements reacted in turn", "the calculated gap is 0.2 to 0.4 eV narrower than the measured one"]}, "run_times": ["structure search with the learned potential PET-MAD, 2 runs (101 to 154 atoms): 306 to 514 s each on 16 vCPUs (AMD EPYC, Intel Xeon).", "r²SCAN relaxation in our DFT code, 2 runs (101 to 154 atoms): 131 to 337 s each on 16 vCPUs (AMD EPYC).", "r²SCAN single point in our DFT code (101 atoms): 2,043 s on 16 vCPUs (Intel Xeon).", "r²SCAN single point in our DFT code (154 atoms): 249 s on 60 vCPUs (AMD EPYC)."]}